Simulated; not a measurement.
{"formula": "Ca3Cu3Ga8", "space_group": "C2/m", "property": "optical response and colour of a metal", "method": {"name": "r²SCAN", "program": "dft", "known_error": "In our tests on 21 metals, its reflectance near 633 nm missed the measured one by 4 percentage points in the median, but by 19 to 28 in copper, TiN and AuAl₂, and in an earlier test by 38 in VN."}, "notes": ["The spectrum is that of independent particles, without local fields or spin–orbit coupling. The free electrons' damping isn't calculated, but taken as 0.1 eV. The transitions between bands are smeared by 0.1 eV, and their lifetimes, which would smooth peaks and dips, are left out.", "A reflectance is a flat surface's at normal incidence, and the colour is that of its mirror reflection in daylight. They and ε are means over polarisations. The film is free-standing and has that mean ε, and the sunlight is AM1.5G. The sphere is far smaller than the wavelength, and a value for a range is a mean over photon energy.", "r²SCAN puts the filled d bands of Cu too high, so any transitions from them begin too low, in a true metal by some tenths of an eV.", "The lowest plasmon is taken as the first energy at which ε₁ rises through zero with an ε₂ under 2, or under 5 if that zero is sharp. The strongest peak of energy loss can lie far higher. Over 8 eV ε₁ often grazes zero, so the plasmon can be many eV wide, and another zero could have counted. Its energy hasn't been tested against measurement."], "structure": {"cell": {"a": 15.639, "b": 4.244, "c": 9.378, "beta": 126.39}, "sites": [["Ca", "2a", 0, 0, 0], ["Ca", "4i", 0.295, 0, 0.2926], ["Cu", "2c", 0, 0, 0.5], ["Cu", "4i", 0.3465, 0, 0.9891], ["Ga", "4i", 0.1406, 0, 0.4268], ["Ga", "4i", 0.1482, 0, 0.8728], ["Ga", "4i", 0.344, 0, 0.7206], ["Ga", "4i", 0.4962, 0, 0.3128]], "relaxed_in": "r²SCAN", "starting_structure": "a calculated one from the Alexandria database"}, "values": {"unscreened_plasma_energy_of_free_electrons_eV": 4.41, "least_unscreened_plasma_energy_over_polarisations_eV": 3.76, "polarisation_of_plasmon_and_onset": "in the direction in which the crystal conducts best", "lowest_plasmon_eV": 13.54, "interband_onset_eV": null, "reflectance_percent": {"450 nm": 60, "550 nm": 64, "633 nm": 68, "650 nm": 69}, "permittivity_at_633_nm": {"ε1": -14, "ε2": 23}, "interband_ε2": {"0.5 eV": 70, "0.75 eV": 60, "1 eV": 48, "1.25 eV": 43, "1.5 eV": 39, "2 eV": 22, "3 eV": 12, "5 eV": 6.0}, "plasmonic_quality_−ε1/ε2_at_633_nm": 0.6, "colour_CIELAB": {"L*": 84, "a*": 2, "b*": 4, "C*": 4}, "sunlight_absorbed_by_an_opaque_piece_percent": 32, "daylight_through_a_10_nm_film_percent": 21, "width_of_hyperbolic_range_eV": 0.0, "absorption_of_a_small_sphere_in_water_um2_per_um3": {"400 to 700 nm": 15, "700 to 1350 nm": 3.4}, "mean_interband_ε2_from_800_to_2500_nm": 51}, "ground_state": {"method": "r²SCAN", "program": "dft", "energy_above_hull_meV_per_atom": 61, "magnetic_order": "none"}, "notes_on_the_results": {"notes": ["The free electrons' plasma energy is 4.41 eV (5.3 along b, 4.0 at 61° from c and 3.8 at 25° from a). The plasmon is given for light polarised in the direction in which the crystal conducts best. With the transitions between bands, the lowest plasmon lies at 13.54 eV, where that polarisation's ε₁ rises through zero and ε₂, with the free electrons' part, is 0.35.", "For light polarised in the direction in which the crystal conducts best, the ε₂ of the transitions between bands is already over 1 at 0.3 eV, the lowest energy that is looked at, so no onset is given. A clear window, in which it stays under 1 just above the plasmon, is looked for only where the plasmon lies under 5 eV.", "At 633 nm, depending on the polarisation, the reflectance runs from 63 to 72%, a contrast of 9 points.", "The absorption of a small sphere of it in water has no strong, clear peak between 0.5 and 5 eV, but rises to 87 μm² per μm³ by 5 eV. The sphere's plasmon needs ε₁ near −3.5 and a small ε₂.", "From 0.73 eV to 1.27 eV, ε₁ is negative for one polarisation and positive for another. But to count as hyperbolic it has to be larger in size than ε₂ in both, and no such range is 0.05 eV wide. Within that stretch it comes nearest at 1.12 eV, where ε is −15 + 36i along b and 3.6 + 54i nearly perpendicular to the bc plane.", "The remaining notes are on the crystal's structure and ground state.", "Another structure of this formula, one from Alexandria in space group Immm, lies 39 meV per atom below the crystal."]}, "run_times": {"this_property": ["r²SCAN single point with independent-particle optics (14 atoms, 240 k-points, 120-point k-mesh for the optics, 186 bands, k·p interpolation between the k-points): 90 s on 16 vCPUs (Intel Xeon)."]}}